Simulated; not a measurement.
{"film": "amorphous In–Ga–Sn–Zn oxide (In:Ga:Sn:Zn = 2:1:1:2)", "defect": "an oxygen vacancy", "series": "Oxygen vacancies in amorphous In–Ga–Sn–Zn oxide (In:Ga:Sn:Zn = 2:1:1:2), from site to site", "method": "Plane-wave PAW DFT in our DFT code, at the one k-point (¼, ¼, ¼) and at the film's own fixed lattice. r²SCAN found the structures, with the middle of a smooth cutoff at 330 eV in the searches and then at 540 eV. HSE06, DD-PBE0 and HISS are single points at those structures, at 510 eV. DD-PBE0 has 1/ε∞ = 0.259 of exact exchange, by the film's calculated ε∞, and HISS is a double range-separated hybrid. An even number of electrons was relaxed without spin, and then tested for a lower magnetic state in r²SCAN, but in the hybrids only at saddles with a narrow gap. \"HSE06, relaxed\" is no single point, but has each structure converged again in HSE06. At each charge DFT relaxed starting structures about the site, and for a full shell that stayed there a learned potential proposed more. The lowest form at the site was taken, which needn't be the lowest in the cell. Where hops were searched, it then settled, step by step, into any lower minimum that it reaches with its electrons kept, either over less than 0.2 eV or, if that minimum is no hop away, by a way no higher than its lowest hop. Values are for the settled form unless they say otherwise. A vacancy lies at that O site of the perfect film which is left over when all O are matched to those by the least movement, so it can move while trapped electrons stay on some of the same metals. An ionised one often settles at another site, and its main level then includes that move. Annealing, which wasn't done, would let an ionised one find lower sites and the glass close up further about it, and so raise its levels. Where no other start held two electrons, some moved metals or an O by 1 to 3 Å to make room for them, and how fast such a form arises is unknown. A formation energy has the Fermi level at the conduction edge, counts O from ½O₂ and H from ½H₂ at rest, and has Kumagai and Oba's correction for a charge's images. A level (q/q′) is the Fermi level at which those charges tie. Levels are counted from the same method's conduction edge in the perfect cell, with its atoms at rest, so a negative one is in the gap and a positive one in the band. That edge is at Γ, from a 2×2×2 mesh. Electrons that spread over more than a quarter of the atoms are the band's, and give no value. Atoms' shares and charges, lengths and harmonic wavenumbers are r²SCAN's. A free energy adds the ideal gas and three modes for each atom that comes or goes, and no other change in the film's vibrations or edges. To see whether the glass itself had relaxed, each full shell's form was undone, with any missing O put back in the best of up to 25 holes. A form one hop away wasn't, and may include such a gain. It's the end of one of the lowest few hops, and others may end lower. A metal counts as bonded to O and to H within 2.65 and 2.45 Å for In, 2.35 and 2.2 Å for Ga, 2.6 and 2.35 Å for Sn and 2.5 and 2.25 Å for Zn. A bond to O is broken or made if it passes that by 0.15 Å on both sides. Coordinates are in Å from the O, the vacant site, the H or the middle of two H.", "film's_making": "The film is modelled by 6 cubic and periodic cells of 145 atoms, with no surface and no hydrogen of their own. They're fully oxidised (In at +3, Ga at +3, Sn at +4, Zn at +2), so no cation dopes them, and they have no carriers. A learned potential cooled each from a melt, at 30 K/ps from 1,900 to 700 K, at no pressure. Its cations began mixed at random, and cells so small can't show whether they would separate. 1 more of this film's cells was dropped for beginning to crystallise. r²SCAN relaxed the cells to zero pressure, though a cube keeps a shear stress, mostly of 1 to 2 GPa, and aged them: it put a vacancy (neutral, and +2) or a proton at each O, or a hydride beside each metal atom, relaxed, undid that and relaxed again, and kept forms that were over 0.04 eV lower with no O–O or metal–metal bond. A wider search can still find lower ones. A sputtered or ALD film isn't made so, and its structure may differ.", "known_errors": "A random sample of defects was repeated, across some tens of amorphous oxides of In or Sn with various other cations. At the same structures, 34 r²SCAN levels differed in VASP by 0.03 eV, and 70 formation energies by 0.05 (root mean squares; 2 and 4% of the gap). From each method's conduction edge, 136 levels lay on average 0.53 eV higher in r²SCAN than in the RPA with G₀W₀'s edge, and 0.38 higher in HSE06 (20 and 14% of G₀W₀'s gap). DD-PBE0's and HISS's differed from the RPA's by 2 and 4% of it (root mean squares), though their gaps are 19 and 23% wider. None of those was a one-electron level, or that of a hydroxyl's own search. The following tests are of the same methods in amorphous In–Ga–Zn oxides, and not in this film. At 34 sites r²SCAN's search was repeated with twice the effort and another seed. Of their 60 forms, 49 kept their energy within 0.05 eV. Seven came out lower, by up to 0.4 eV (about 30% of r²SCAN's gap), and four higher, by up to 0.75. Forms in five compositions were relaxed again in cells eight times as large, in r²SCAN at the lower cutoff and with no new search. Some bare vacancies then gave their electrons to the band, and fell by 0.4 to 1.5 eV (30% of r²SCAN's gap or more), so the small cell can hold forms that a film wouldn't. They were all three neutral ones whose filled level lay within 0.3 eV of the conduction edge, three of 13 from there to 0.7, and seven of nine at +1 within 0.6, but none of 13 deeper forms. With electrons kept at the defect, 39 levels moved by 0.05 eV (root mean square; 4% of that gap), and 81 formation energies by 0.06, but 20 others, in which more than five atoms move over 0.5 Å, by 0.18 (15%). Where the ionised vacancy barely stays at its site, how far it settles depends on the search. ", "lab_check": "Nothing that this method gives for defects in this film has been checked against measurements. Against six measured amorphous oxides with Sn or Mg, HSE06's gaps were on average 31% too narrow, and HISS's and DD-PBE0's 12 and 15% off (root mean squares). What follows is of the same method in oxides of In, Ga and Zn alone. We found no measured thermodynamic level or formation energy of this defect in an amorphous film, so those and their trends with composition are unchecked. In crystalline ZnO, each method makes the vacancy deep, with no stable +1 charge, as is observed. Its filled level's depth there was 32% (1.0 eV) less than its absorption peak's energy in HSE06, which misses our bar of 0.8 eV, and 9 to 11% less in DD-PBE0 and HISS. With no bar set, 53 neutral vacancies' filled levels in amorphous InGaZnO₄ were compared with the mean optical depths of states in two sorts of transistor, which were put down to vacancies only by comparison with DFT. On average HSE06's were 17 and 31% too shallow, DD-PBE0's 36 and 13% too deep, and HISS's within 15%. HSE06's gap of amorphous InGaZnO₄ is 21% under measured ones, and DD-PBE0's and HISS's are 8 to 9% over.", "cell": {"atoms": "In20 Ga10 Sn10 Zn20 O85", "side_Å": 12.07, "film's_density_g/cm³": 6.36}, "site": "cell 1, site 90 (In2Zn), an O that was chosen at random, apart from its cell's others", "that_O_in_the_perfect_film": {"its_metals_(and_how_many_O_each_has)": "Zn at 1.93 Å (4 O), In at 2.10 Å (6 O), In at 2.11 Å (6 O)", "Bader_charge_e": -1.29, "electron's_potential_energy_over_the_mean_at_O_eV": 0.55, "atoms_within_3.5_Å_xyz": "O 0.00 0.00 0.00; Zn -1.81 -0.28 0.62; In 0.63 2.00 -0.11; In 1.66 -0.82 1.01; In 1.17 -0.75 -2.39; O 1.08 1.36 -2.27; O 2.53 1.18 0.71; Zn -2.11 1.23 -1.61; O -1.99 1.30 1.71; O -0.22 -2.32 -1.79; O 2.43 -1.43 -0.83; O -1.03 0.11 -2.82; O -2.00 -2.16 0.95; O 0.92 0.01 2.97; O -1.34 2.75 -0.71; Ga -0.89 -3.09 -0.22; O 1.03 -2.97 0.87; O -3.11 -0.33 -1.12; O 0.61 2.60 2.03"}, "cell's_gap_eV": {"r²SCAN": 1.35, "HSE06": 2.42, "DD-PBE0": 3.2, "HISS": 3.37, "HSE06, relaxed": 2.49}, "calculated_static_permittivity_in_the_correction": 14.9, "charges": [{"charge": "+2", "starting_structures": "30, of which 2 went to another place or bonding", "film's_change": {"furthest_move": "O by 0.89 Å", "move_over_0.5_Å": "1 O and 2 Zn", "bonds_broken": "1 Ga–O and 1 Zn–O", "bonds_made": "1 In–O and 1 Zn–O"}, "atoms_within_3.5_Å_xyz": "O -1.24 1.20 1.30; In 0.57 2.13 0.04; In 1.85 -0.88 1.13; Zn -2.34 -0.22 0.74; O 1.12 1.28 -1.89; O 2.30 -1.40 -0.79; O 2.47 1.13 0.74; O -0.25 -2.21 -1.76; In 1.19 -0.74 -2.51; O -1.02 0.18 -2.78; Zn -2.14 1.29 -1.62; O -2.04 -2.11 0.92; O 1.01 -0.05 2.94; O -1.38 2.82 -0.74; Ga -0.99 -3.07 -0.27; O 1.05 -2.93 0.92; O -3.14 -0.28 -1.19", "formation_energy_eV": {"r²SCAN": 3.2, "HSE06": 3.29, "DD-PBE0": 3.99, "HISS": 4.39, "HSE06, relaxed": 3.35}, "of_which_the_images'_correction_in_r²SCAN_eV": 0.4, "a_lower_form_one_hop_away": {"hop": "the vacancy moves", "barrier_in_r²SCAN_eV": 0.49, "formation_energy_eV": {"r²SCAN": 2.3, "HSE06": 2.48, "DD-PBE0": 3.19, "HISS": 3.71, "HSE06, relaxed": 2.54}}}, {"charge": "+1", "starting_structures": "5, of which 5 gave electrons to the conduction band", "no_form": "r²SCAN found none here, and the hybrids weren't tried."}, {"charge": "0", "starting_structures": "39, of which 6 gave electrons to the conduction band", "trapped_electrons": {"of_the_highest_filled_level": "Zn with 2 O has 20% (and gains 0.56 e), In with 5 O has 14% (and gains 0.50 e)", "closest_of_those_metals": "Zn–In at 2.69 Å, against 3.53 in the perfect film"}, "film's_change": {"furthest_move": "O by 0.77 Å", "move_over_0.5_Å": "2 O and 1 Zn", "bonds_broken": "2 Zn–O", "bonds_made": "3 In–O and 1 Ga–O"}, "atoms_within_3.5_Å_xyz": "Zn -1.11 -0.27 0.83; In 1.54 -0.77 0.75; In 0.66 2.07 -0.12; O 1.09 1.32 -2.16; O -0.29 -2.21 -1.76; O -1.94 1.25 1.67; O 2.51 1.22 0.65; Zn -2.21 1.22 -1.48; O -1.06 0.18 -2.76; O -2.02 -1.98 0.91; In 1.08 -0.76 -2.69; O 2.42 -1.46 -1.12; O -1.33 2.73 -0.69; O 0.80 0.12 3.04; Ga -1.14 -3.04 -0.32; O 1.27 -2.98 0.86; O 0.50 2.69 1.95", "trapped_electrons'_Kohn–Sham_level_eV": {"r²SCAN": -0.78, "HSE06": -1.37, "DD-PBE0": -2.1, "HISS": -1.96, "HSE06, relaxed": -1.43}, "formation_energy_eV": {"r²SCAN": 3.64, "HSE06": 3.4, "DD-PBE0": 3.43, "HISS": 3.85, "HSE06, relaxed": 3.38}}], "level_(+2/0)_from_the_conduction_edge_eV": {"r²SCAN": 0.22, "HSE06": 0.05, "DD-PBE0": -0.28, "HISS": -0.27, "HSE06, relaxed": 0.02}, "that_level_with_the_lower_forms_one_hop_away_eV": {"r²SCAN": 0.67, "HSE06": 0.46, "DD-PBE0": 0.12, "HISS": 0.07, "HSE06, relaxed": 0.42}, "stable_charge_at_the_conduction_edge,_before_any_hop": {"r²SCAN": "+2", "HSE06": "+2", "DD-PBE0": "0", "HISS": "0", "HSE06, relaxed": "+2"}, "those_methods_agree_on_it": false, "notes": ["In DD-PBE0 and HISS, the other charge is the stable one after that hop."], "note_on_the_runs": "A run of rough relaxations has up to four, with the time of all and the steps of the longest.", "run_times": ["rough r²SCAN relaxations of a search, in our DFT code, 27 runs (144 to 145 atoms): 44 to 840 s each on 4 vCPUs (AMD EPYC, Intel Xeon).", "relaxations with a learned potential, and not DFT, 2 runs (144 atoms): 7 s each on one shared H100.", "r²SCAN relaxation and single point, in our DFT code, 4 runs (144 to 145 atoms): 139 to 187 s each on 8 vCPUs (AMD EPYC).", "single points in HSE06, DD-PBE0, HISS, with the search for lower states, in our DFT code, 3 runs (144 to 145 atoms): 38 to 50 s each on one H100.", "HSE06 relaxation and single point, in our DFT code, 3 runs (144 to 145 atoms): 22 to 34 s each on one H100.", "the molecule O₂ in each method, in our DFT code (2 atoms): 82 s on one H200.", "r²SCAN force constants by finite differences, in our DFT code (145 atoms): 143 s on 8 vCPUs (AMD EPYC).", "single points in r²SCAN, HSE06, DD-PBE0, HISS, with the search for lower states, in our DFT code (145 atoms): 96 s on one H100.", "single points in HSE06, with the search for lower states, in our DFT code (145 atoms): 31 s on one H100."]}